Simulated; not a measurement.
{"formula": "SrGa2O4", "space_group": "P2_1/c", "property": "point defect", "of": {"defect": "Ga on Sr's site", "site": ["Sr", "4e", 0.4639, 0.7374, 0.151]}, "method": {"name": "r²SCAN supercell at one k-point, searched from several starting structures in PBEsol, relaxed in VASP, given its energies by single points in our DFT code, corrected for its size, and set against HSE06's band edges", "program": "VASP 6.6.1 for the supercells' structures, with our DFT code for their energies, our DFT code for the band edges and the permittivity, and pydefect 0.10.1 for the correction", "known_error": "This sort of defect wasn't checked systematically, but donors' levels deeper than 0.1 eV were 0.4 eV from measured ones on average, and anion vacancies' 0.6 eV; formation energies were 0.5 eV off for Schottky and Frenkel pairs, nearly all in halides, and a like calculation of neutral oxygen vacancies was 0.8 eV off. All those tests but the oxygen vacancies' had VASP's energies for the supercells, and not our DFT code's. The cells weren't relaxed again in our DFT code, which would usually change the energies only slightly. A capture's relaxation and emission peak are more sensitive to that."}, "notes": ["The remaining notes are on the crystal's structure and ground state.", "The gap in r²SCAN is typically 20 to 30% too narrow, by our tests."], "caution": "Some of these results are doubtful; see the notes after them.", "structure": {"cell": {"a": 8.387, "b": 8.99, "c": 10.687, "beta": 93.98}, "sites": [["Sr", "4e", 0.0041, 0.2119, 0.3692], ["Sr", "4e", 0.4639, 0.7374, 0.151], ["Ga", "4e", 0.1777, 0.0559, 0.1402], ["Ga", "4e", 0.2201, 0.5645, 0.3697], ["Ga", "4e", 0.2945, 0.1078, 0.6206], ["Ga", "4e", 0.3043, 0.5948, 0.8901], ["O", "4e", 0.0212, 0.0114, 0.8203], ["O", "4e", 0.1524, 0.2439, 0.076], ["O", "4e", 0.2173, 0.5647, 0.0419], ["O", "4e", 0.2261, 0.7495, 0.2926], ["O", "4e", 0.2594, 0.5859, 0.5395], ["O", "4e", 0.2829, 0.0792, 0.2983], ["O", "4e", 0.3516, 0.0585, 0.7859], ["O", "4e", 0.4903, 0.161, 0.5669]], "relaxed_in": "r²SCAN", "starting_structure": "a calculated one from the Materials Project"}, "values": {"host_band_gap_eV": 4.93, "stable_charges": [1, 0, -1], "transition_levels": [{"charges": "+1/0", "above_valence_band_eV": 3.5, "below_conduction_band_eV": 1.43}, {"charges": "0/-1", "above_valence_band_eV": 3.7, "below_conduction_band_eV": 1.24}], "formation_energy_with_fermi_level_at_valence_band_top_eV": {"+1": -1.18, "0": 2.32, "-1": 6.02}, "formation_energy_with_fermi_level_in_mid_gap_eV": 1.28, "growth_for_these_energies": {"favours_the_defect": "most", "chemical_potentials_from_elements_at_0_K_eV": {"Ga": -0.16, "Sr": -3.39}, "in_equilibrium_with": ["solid GaO from our own calculations", "solid SrGa₁₂O₁₉ from the Materials Project"]}, "opposite_growth": {"chemical_potentials_from_elements_at_0_K_eV": {"Ga": -3.8, "Sr": -5.22}, "in_equilibrium_with": ["O₂ gas at 1000 K and 1 bar", "solid Sr₃Ga₄O₉ from the Materials Project"], "adds_to_formation_energy_eV": 1.8}, "unpaired_electrons": {"+1": 0, "0": 1, "-1": 0}, "capture_of_a_carrier": {"charge_before": 0, "captures": "hole", "zero_phonon_line_eV": 3.5, "relaxation_energy_eV": 1.42, "mean_phonon_energy_meV": 49, "huang_rhys_factor": null, "classical_barrier_to_nonradiative_capture_eV": 0.77, "emission_peak_if_radiative_eV": 2.09, "emission_width_at_300_K_eV": 0.72}}, "ground_state": {"method": "r²SCAN", "program": "our DFT code", "energy_above_hull_meV_per_atom": 0, "magnetic_order": "none"}, "notes_on_the_results": {"notes": ["Charges from +1 to −1 were calculated, in a supercell of 112 atoms whose images lie 12.3 Å apart. There, at one mean-value k-point, away from Γ, VASP relaxed 13 defect structures with PBEsol, and then, with r²SCAN, the best at each charge that the defect held. A relaxation stops, often at its first step in the second functional, once it is predicted to gain under 4 meV more in the first or 8 meV in the second, and that gain is counted. One that runs out of steps may have up to 50 meV left. The size correction (after Kumagai and Oba) uses a static permittivity of 8.4 to 11.0 by axis. Of two sites it is on the one that is lowest at a charge of +1, by 0.17 eV in PBEsol. Its other charges were started only there, and on another site its levels may differ.", "Aligned by the mean electrostatic potential, HSE06's valence-band top lies 0.77 eV below r²SCAN's, and its conduction-band bottom 0.33 eV above r²SCAN's, whose gap is 3.83 eV with the supercell's settings. Unless it is said below, a deep level stays put while those edges move, so its depth changes by that edge's shift.", "The formation energies and levels are from single points in our DFT code with r²SCAN, at the same k-point, on the structures that VASP relaxed: the perfect cell's and the defect's at charges of +1, 0 and −1. The elements' energies are our DFT code's too, as the chemical potentials are. The structures, the spins, the orbitals that decide which states count and the relaxation that follows a capture are VASP's. So are r²SCAN's own gap and band edges above, and the energy by which the perfect crystal traps a carrier, which therefore compares only roughly with the energies here.", "At a charge of +1, it has 5 O at 1.94 to 2.23 Å, where Sr had 6 O at 2.46 to 2.78 Å (of which 1 O is now 3.22 Å away), and one O atom has moved 0.8 Å towards the defect's site. At a charge of 0, with one unpaired electron and 50% of the atoms' spin on one Ga, it has 3 O at 1.99 to 2.05 Å, where Sr had 6 O at 2.46 to 2.78 Å (of which 3 O are now 2.85 to 3.24 Å away), and lies 0.6 Å off the site. At a charge of −1, it has 4 O at 2.26 to 2.77 Å, where Sr had 6 O at 2.46 to 2.78 Å (of which 2 O are now 2.98 to 3.22 Å away), and lies 0.3 Å off the site.", "At a charge of 0 the defect can capture a hole from the valence-band top, which frees 3.50 eV. The atoms then move, by 8.1 amu^½ Å in mass-weighted distance, and give 1.42 eV to phonons, so the emission peaks at 2.09 eV. Of that relaxation, 0.35 eV is the correction for the cell's size, mostly for the ions' polarisation beyond it. The motion and its forces are only those within the cell. By the forces that set off that motion, the phonons' mean energy is 49 meV, and so the Huang–Rhys factor is 29. That makes the band 0.62 eV wide at half its height in the cold, and 0.72 eV at 300 K. The two states' parabolas cross 0.77 eV up, which is the classical barrier to capture without light. Any error in HSE06's gap passes into these energies. Stiff modes rule the phonons' mean energy, and far softer ones the atoms' motion, so that Huang–Rhys factor can't be trusted. The hole is taken from its band's edge, though by this method it first traps itself in this crystal, by 1.20 eV, which would lower the zero-phonon line by as much. In our tests in GaN, this method's emission peaks were 0.15 to 0.9 eV too low.", "O₂ is taken as no richer than at 1000 K and 1 bar, and all else is at 0 K. With the Fermi level less than 1.18 eV above the valence-band top its energy is below zero, so it would form until it had pushed the Fermi level back.", "The charge 0 is stable by only 0.10 eV, which is within this method's error, so it may not be stable at all. Only the nearest neighbours are listed, so longer bonds may be left out. HSE06 often makes so wide a gap too narrow, by a few tenths of an eV or, in the widest, by over 2 eV, so levels may lie further from one edge or both than is given, and one just inside the true gap may be missed. The edges' error also passes into the formation energies of charged states, and of those with a shallow or localised carrier."]}, "run_times": {"this_property": ["Our DFT code, r²SCAN single point (56 atoms, 12 k-points): 14 s on 16 vCPUs (AMD EPYC).", "Our DFT code, r²SCAN single point, 4 runs (112 atoms, 1 k-point): from 42 s (charged cell) to 3.0 min (spin-polarised) on 4 vCPUs (Intel Xeon), summing to 6.6 min.", "Our DFT code, HSE06 single point (56 atoms, 8 k-points): 3.0 min on 32 vCPUs (AMD EPYC).", "Our DFT code, r²SCAN single point with band energies (56 atoms, 30 k-points, bands at 4 k-points): 21 s on 16 vCPUs (AMD EPYC).", "Our DFT code, r²SCAN DFPT Γ-point phonons, permittivity and Born charges with their ground state (56 atoms, 12 k-points, further k-points of its own for the field's response): 7.0 min on 16 vCPUs (AMD EPYC).", "pydefect, finite-size charge corrections, 13 runs: 2 to 4 s each on 4 vCPUs, summing to 38 s.", "Its runs, timed or not, include those on the perfect crystal, and any on an element, but not those behind its hull of competing phases."]}}